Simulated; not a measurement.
{"formula": "PtF4", "space_group": "Fdd2", "property": "point defect", "of": {"defect": "interstitial Li"}, "method": {"name": "r²SCAN supercell at one k-point, searched from several starting structures in PBEsol, corrected for its size, and set against HSE06's band edges", "program": "VASP 6.6.1, with our DFT code for the band edges and the permittivity, and pydefect 0.10.1 for the correction", "known_error": "This sort of defect wasn't checked systematically, but donors' levels deeper than 0.1 eV were 0.4 eV from measured ones on average, and anion vacancies' 0.6 eV; formation energies were 0.5 eV off for Schottky and Frenkel pairs, nearly all in halides, and a like calculation of neutral oxygen vacancies was 0.8 eV off."}, "notes": ["Charges from +1 to −1 were calculated, in a supercell of 60 atoms whose images lie 9.6 Å apart. There, at one mean-value k-point, away from Γ, VASP relaxed nine defect structures with PBEsol, and then, with r²SCAN, the best at each charge that the defect held. A relaxation stops, often at its first step in the second functional, once it is predicted to gain under 4 meV more in the first or 8 meV in the second, and that gain is counted. One that runs out of steps may have up to 50 meV left. The size correction (after Kumagai and Oba) uses a static permittivity of 3.4 to 5.0 by axis.", "Only its likeliest places were calculated, so a lower one may have been missed. Only the nearest neighbours are listed, so longer bonds may be left out. In such a compound of Pt, HSE06's gap may be too wide as well as too narrow, and the levels' depths err with it. The edges' error also passes into the formation energies of charged states, and of those with a shallow or localised carrier.", "The remaining notes are on the crystal's structure and ground state.", "In our tests on compounds of Rh, Ir, Pd, Pt or Au with oxygen or a halogen, the gap in r²SCAN was typically 30 to 50% narrower than HSE06's, which may itself be too wide.", "With spin–orbit coupling a gap in r²SCAN is usually too narrow, so it needn't be nearer the real one than the gap without."], "caution": "Some of these results are doubtful; see the notes after them.", "structure": {"cell": {"a": 9.289, "b": 9.564, "c": 5.739}, "sites": [["Pt", "8a", 0, 0, 0], ["F", "16b", 0.1181, 0.0858, 0.7768], ["F", "16b", 0.1199, 0.0878, 0.2601]], "relaxed_in": "r²SCAN", "starting_structure": "a measured one from the Crystallography Open Database"}, "values": {"host_band_gap_eV": 3.43, "stable_charges": [1, 0], "transition_levels": [{"charges": "+1/0", "above_valence_band_eV": 2.32, "below_conduction_band_eV": 1.12}], "formation_energy_with_fermi_level_at_valence_band_top_eV": {"+1": -1.32, "0": 1.0}, "formation_energy_with_fermi_level_in_mid_gap_eV": 0.4, "growth_for_these_energies": {"favours_the_defect": "most", "chemical_potentials_from_elements_at_0_K_eV": {"Li": -5.17}, "in_equilibrium_with": ["elemental Pt", "solid Li₂PtF₆ from the Materials Project"]}, "unpaired_electrons": {"+1": 0, "0": 1}, "capture_of_a_carrier": {"charge_before": 0, "captures": "hole", "zero_phonon_line_eV": 2.32, "relaxation_energy_eV": 0.3, "mean_phonon_energy_meV": 57, "huang_rhys_factor": 5.3, "classical_barrier_to_nonradiative_capture_eV": 3.34, "emission_peak_if_radiative_eV": 2.01, "emission_width_at_300_K_eV": 0.35}}, "ground_state": {"method": "r²SCAN", "program": "our DFT code", "energy_above_hull_meV_per_atom": 0, "magnetic_order": "none"}, "notes_on_the_results": {"notes": ["Aligned by the mean electrostatic potential, HSE06's valence-band top lies 1.12 eV below r²SCAN's, and its conduction-band bottom 0.56 eV above r²SCAN's, whose gap is 1.75 eV with the supercell's settings. These values leave out spin–orbit coupling, which narrows the ground state's gap by 0.13 eV. Unless it is said below, a deep level stays put while those edges move, so its depth changes by that edge's shift.", "At a charge of +1, it has 6 F at 1.94 to 2.07 Å. At a charge of 0, with one unpaired electron and 45% of the atoms' spin on one Pt, it has 6 F at 1.92 to 2.07 Å.", "From its element at 0 K, whatever else that would form, it costs 5.17 eV less.", "At a charge of 0 the defect can capture a hole from the valence-band top, which frees 2.32 eV. The atoms then move, by 1.5 amu^½ Å in mass-weighted distance, and give 0.30 eV to phonons, so the emission peaks at 2.01 eV. Of that relaxation, 0.06 eV is the correction for the cell's size, mostly for the ions' polarisation beyond it. The motion and its forces are only those within the cell. By the forces that set off that motion, the phonons' mean energy is 57 meV, and so the Huang–Rhys factor is 5.3. That makes the band 0.31 eV wide at half its height in the cold, and 0.35 eV at 300 K. The two states' parabolas cross 3.3 eV up, which is the classical barrier to capture without light. Any error in HSE06's gap passes into these energies. Stiff modes rule the phonons' mean energy, so the Huang–Rhys factor is a lower bound. In our tests in GaN, this method's emission peaks were 0.15 to 0.9 eV too low.", "With the Fermi level at the valence-band top, the formation energy is 5.77 eV at a charge of −1. By these runs that charge is never stable, and in a larger cell the defect may not keep it.", "F₂ is taken as no richer than at 1000 K and 1 bar, and all else is at 0 K. With the Fermi level less than 1.32 eV above the valence-band top its energy is below zero, so it would form until it had pushed the Fermi level back."]}, "run_times": {"this_property": ["Our DFT code, r²SCAN single point (10 atoms, 72 k-points): 7 s on 4 vCPUs (AMD EPYC).", "Our DFT code, HSE06 single point with band energies (10 atoms, 105 k-points, bands at 3 k-points): 53 s on 16 vCPUs (AMD EPYC).", "Our DFT code, r²SCAN single point with band energies (10 atoms, 189 k-points, bands at 4 k-points): 26 s on 4 vCPUs (Intel Xeon).", "Our DFT code, r²SCAN DFPT Γ-point phonons, permittivity and Born charges with their ground state (10 atoms, 5×5×5 k-mesh, further k-points of its own for the field's response): 24 s on 16 vCPUs (AMD EPYC).", "pydefect, finite-size charge corrections, 11 runs: 2 to 4 s each on 4 vCPUs (AMD EPYC), summing to 29 s.", "Its runs, timed or not, include those on the perfect crystal, and any on an element, but not those behind its hull of competing phases."]}}